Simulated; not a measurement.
{"reaction": "BCl2(OSiH3) → BCl(OSiH3) + Cl", "what": "Loss of Cl from dichloro(siloxy)borane as a radical, in the gas", "ligands": {"OSiH3": "siloxo"}, "about": "Each species is calculated as one uncharged molecule in vacuum, in its lowest form found, whatever its form in a real solid, liquid or vapour. Molecules are chosen to fill series, and some have never been made.", "series": ["Loss of Cl from MCl2(OSiH3) as a radical, in the gas", "Loss of Cl from BCl2Z as a radical, in the gas"], "method": {"program": "The DFT code, in Gaussian basis sets, with all electrons and scalar relativity (X2C).", "structures": "Shapes, conformers and spins were searched with the learned potential OrbMol-v2. The lowest few of each spin were then relaxed in PBE0-D3(BJ), which also gave the harmonic vibrations. That used x2c-TZVPPall on C and H, and the energies' basis on other atoms.", "energies": "Single points on those structures, each with a search for lower electronic states, in x2c-TZVPPall (quadruple zeta from K on) with added diffuse functions, and with no counterpoise correction. Open shells are unrestricted, and so is a singlet where that lowers it. Each species has the spin that is lowest in ωB97M-V, which is the main method. ωB97M(2) is a double hybrid.", "CCSD(T)": "On restricted Hartree–Fock orbitals, in x2c-TZVPPall, plus MP2's change on going to x2c-QZVPPall with added diffuse functions. Hf to Hg instead have cc-pwCVTZ-PP and cc-pwCVQZ-PP, with core potentials. The valence is correlated, with any shells just under it, and the rest is frozen. It isn't extrapolated to a complete basis.", "thermal_terms": "An ideal gas at 1 bar, of rigid rotors with PBE0-D3(BJ)'s unscaled harmonic vibrations. The entropy of modes under about 100 cm⁻¹ is damped by Grimme's formula. Only one conformer counts, so entropies and free energies of floppy molecules are rough. All the methods share these terms, and the spin–orbit shift.", "charges_and_bond_orders": "Intrinsic charges and spin populations come from the DFT code's own form of intrinsic atomic orbitals, and bond orders are Wiberg–Mayer indices in similar orbitals.", "spin_orbit_coupling": "Only degenerate radicals' first-order lowering is counted, from their PBE0 orbitals, or for a free atom from the DFT code's built-in PBE atom."}, "check_against_measurements": "This reaction counts as unchecked, as the check had too few cases like it. On 36 measured main-group bond enthalpies (nearly all to H, halogens or alkyls, and none of them to Ga or In), ωB97M-V is off by a mean of 10 kJ/mol (3.1%), and passes the marks that were set beforehand.", "check_of_the_search": "Of 139 random reactions that were searched again, with 2.5 times the effort and other random starts, 0 of 263 species and 2 of 32 saddles came out over 4 kJ/mol lower. The largest fall in a barrier was 41 kJ/mol (13%). The reaction enthalpies moved by a mean of 0.1 kJ/mol (0.04%). That leaves out 1 whose repeat hadn't ended.", "products_less_reactants": {"enthalpy_at_298_K_kJ_per_mol": {"ωB97M-V": 509.2, "PBE0-D3(BJ)": 494.0, "r²SCAN-D4": 488.3, "ωB97M(2)": 502.5, "CCSD(T)": 494.8}, "agreement": "The 5 values agree on its sign. They span 21 kJ/mol, or 4% of ωB97M-V's.", "its_parts_kJ_per_mol": {"ωB97M-V electronic energy": 517.8, "spin–orbit shift": -3.7, "PBE0-D3(BJ) zero-point energy": -9.1, "heating to 298 K": 4.1}, "PBE0-D3(BJ)_entropy_at_298_K_J_per_mol_K": 143, "ωB97M-V_Gibbs_energy_at_1_bar_kJ_per_mol": {"298 K": 466, "500 K": 437, "700 K": 408}, "D3(BJ)_dispersion's_part_of_PBE0's_value_kJ_per_mol": 6.4}, "the_broken_bond_in_PBE0-D3(BJ)": {"ligand": "Cl", "distances_Å": {"B–Cl": 1.765}, "bond_order": 1.13, "relaxed_force_constant_N_per_m": 321, "ligand's_intrinsic_charge_e": -0.11, "ligand's_Bader_charge_e": -0.71, "electronic_energy_to_part_the_unrelaxed_fragments_kJ_per_mol": 504, "their_relaxation_afterwards_kJ_per_mol": {"the rest": -2, "the ligand": 0}}, "ceilings_on_the_rate": {"method": "A rough ceiling, as no path was searched: the equilibrium constant, times the rate at which the two products would rejoin if every collision of hard spheres 5 Å across did so, and at most kT/h. A barrier to rejoining, a change of spin or the need to line up makes the real rate lower, perhaps by powers of ten. It's the forward rate alone, in the high-pressure limit, so a small molecule at a reactor's pressure can be far slower, and a surface far faster. The rates aren't checked against measurements, and an error of 10 kJ/mol changes one 8-fold at 300 °C. The methods share their entropies, whose error can be tenfold too, and isn't in the spread.", "200 °C": {"log10_of_the_rate_per_s": {"ωB97M-V": -38.8, "PBE0-D3(BJ)": -37.2, "r²SCAN-D4": -36.5, "ωB97M(2)": -38.1, "CCSD(T)": -37.2}, "spread_across_methods_in_powers_of_ten": 2.3, "in_ωB97M-V": {"set_by": "the products' parting", "ΔH_kJ_per_mol": 510, "log10_of_the_prefactor_of_exp(−ΔH/RT)_per_s": 17.5}}, "300 °C": {"log10_of_the_rate_per_s": {"ωB97M-V": -29.1, "PBE0-D3(BJ)": -27.7, "r²SCAN-D4": -27.2, "ωB97M(2)": -28.4, "CCSD(T)": -27.7}, "spread_across_methods_in_powers_of_ten": 1.9, "in_ωB97M-V": {"set_by": "the products' parting", "ΔH_kJ_per_mol": 510, "log10_of_the_prefactor_of_exp(−ΔH/RT)_per_s": 17.4}}, "400 °C": {"log10_of_the_rate_per_s": {"ωB97M-V": -22.2, "PBE0-D3(BJ)": -21.0, "r²SCAN-D4": -20.6, "ωB97M(2)": -21.7, "CCSD(T)": -21.1}, "spread_across_methods_in_powers_of_ten": 1.6, "in_ωB97M-V": {"set_by": "the products' parting", "ΔH_kJ_per_mol": 510, "log10_of_the_prefactor_of_exp(−ΔH/RT)_per_s": 17.4}}}, "species": [{"species": "BCl2(OSiH3)", "name": "dichloro(siloxy)borane", "formula": "H3BCl2OSi", "spin": "singlet", "starts_relaxed": {"by the learned potential": 24, "by DFT, until clearly higher": 3}, "in_PBE0-D3(BJ)": {"bonds_to_the_centre": [{"ligand": "Cl", "count": 1, "distances_Å": {"B–Cl": 1.751}, "bond_order": 1.16, "relaxed_force_constant_N_per_m": 348, "ligand's_intrinsic_charge_e": -0.09}, {"ligand": "Cl", "count": 1, "distances_Å": {"B–Cl": 1.765}, "bond_order": 1.13, "relaxed_force_constant_N_per_m": 321, "ligand's_intrinsic_charge_e": -0.11}, {"ligand": "OSiH3", "count": 1, "distances_Å": {"B–O": 1.332}, "bond_order": 1.19, "relaxed_force_constant_N_per_m": 684, "ligand's_intrinsic_charge_e": -0.16}], "angles_degrees": {"Cl–B–Cl": [119], "Cl–B–O": [120, 121]}, "centre's_charge_e": {"intrinsic": 0.36, "Bader": 2.2}, "dipole_moment_D": 1.76, "highest_filled_level_eV": -9.01, "orbital_gap_eV": 8.33, "zero_point_energy_kJ_per_mol": 96.7, "entropy_at_298_K_J_per_mol_K": 351, "strongest_harmonic_infrared_bands_[cm⁻¹,km/mol]": [[955, 333], [964, 516], [1401, 731], [2254, 99], [2267, 102]], "atoms_Å": "B 0.000 0.000 0.000; Cl -1.328 -1.084 -0.355; Cl -0.339 1.720 0.200; Si 2.704 0.253 0.435; O 1.238 -0.477 0.113; H 2.649 0.896 1.767; H 3.703 -0.836 0.419; H 2.997 1.252 -0.616"}}, {"species": "BCl(OSiH3)", "name": "chloro(siloxo)boron", "formula": "H3BClOSi", "spin": "doublet", "⟨S²⟩_in_ωB97M-V": 0.752, "starts_relaxed": {"by the learned potential": 32, "by DFT, until clearly higher": 5}, "in_PBE0-D3(BJ)": {"bonds_to_the_centre": [{"ligand": "Cl", "count": 1, "distances_Å": {"B–Cl": 1.747}, "bond_order": 1.26, "relaxed_force_constant_N_per_m": 324, "ligand's_intrinsic_charge_e": -0.07}, {"ligand": "OSiH3", "count": 1, "distances_Å": {"B–O": 1.324}, "bond_order": 1.3, "relaxed_force_constant_N_per_m": 699, "ligand's_intrinsic_charge_e": -0.14}], "angles_degrees": {"Cl–B–O": [124]}, "centre's_charge_e": {"intrinsic": 0.22, "Bader": 1.53}, "centre's_intrinsic_spin_population": 0.86, "dipole_moment_D": 2.05, "highest_filled_level_eV": -6.02, "orbital_gap_eV": 4.29, "zero_point_energy_kJ_per_mol": 87.6, "entropy_at_298_K_J_per_mol_K": 330, "strongest_harmonic_infrared_bands_[cm⁻¹,km/mol]": [[761, 161], [950, 226], [957, 231], [1417, 788], [2260, 191]], "atoms_Å": "B 0.000 0.000 0.000; Cl -0.908 -0.592 -1.369; Si 2.129 -0.256 1.727; O 1.085 -0.594 0.471; H 2.106 -1.419 2.640; H 3.475 -0.082 1.138; H 1.694 0.976 2.424"}}, {"species": "Cl", "name": "chlorine atom", "formula": "Cl", "smiles": "[Cl]", "spin": "doublet", "⟨S²⟩_in_ωB97M-V": 0.752}], "run_times": ["search over shapes, conformers and spins, with the learned potential OrbMol-v2, 2 runs (7 to 8 atoms): 25 to 31 s each on 4 vCPUs (AMD EPYC).", "PBE0-D3(BJ) relaxations and vibrations, in the DFT code, 3 runs (1 to 8 atoms): 5 to 245 s each on 4 vCPUs (AMD EPYC, Intel Xeon).", "single points in four functionals, with PBE0's charges and bond orders, in the DFT code, 3 runs (1 to 8 atoms): 7 to 56 s each on 4 vCPUs (AMD EPYC, Intel Xeon).", "CCSD(T) in a triple-zeta basis, and MP2 in a quadruple-zeta one, in the DFT code, 2 runs (7 to 8 atoms): 34 to 47 s each on 8 vCPUs (AMD EPYC).", "CCSD(T) in a triple-zeta basis, and MP2 in a quadruple-zeta one, in the DFT code (1 atoms): 4 s on 4 vCPUs (AMD EPYC).", "PBE0-D3(BJ) single points of the two unrelaxed fragments, in the DFT code (7 atoms): 8 s on 4 vCPUs (AMD EPYC)."]}